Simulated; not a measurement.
{"material": "amorphous Sn₀.₉Al₀.₁O₁.₉₅ on GaN", "family": "amorphous insulators on GaN and silicon carbide", "design": {"channel": "GaN", "host": "Sn", "guest": "Al", "share": 0.1, "nitrogen": 0}, "what": "one periodic stack of amorphous Sn₀.₉Al₀.₁O₁.₉₅ and GaN(0001), with two interfaces", "formula": "Al4Ga120Sn36H18N120O87", "method": "Quenched from the melt with the learned potential PET-MAD, and partly relaxed in r²SCAN with the channel's inner planes held. The barriers use this stack's line-up, HSE06 edges for the channel, and dielectric-dependent PBE0 edges for the vibrating glass. The channel is two mirrored halves, whose backs are capped with hydrogen and face each other across a gap.", "check_against_measurements": {"summary": "Barriers for holes were compared with 18 photoemission values from three groups, mostly of simple oxides on GaN. A change of insulator within one group's values was 0.63 eV off, against 1.03 eV for predicting no change, but among the metal oxides alone it was hardly better than predicting no change. Barriers for electrons failed the same check (1.6 eV off, no better than no change), and oxynitrides, the interface's own dipole and the other properties are unchecked.", "properties": {"barrier for holes": {"bar": "missed, with an error in a change of 0.63 eV, where 0.5 was allowed and predicting no change gives 1.03", "least_change_taken_as_resolved": "0.65 eV"}}, "failed": {"barrier for electrons": "an error in a change of 1.63 eV, against a bar of 0.50 and 1.60 for predicting no change"}}, "known_limit": "Against 12 measured cases on GaN and SiC, ten of this method's conduction edges were within about 0.8 eV, as often high as low. MgO's was about 3 eV too low, and that of an oxide of Al and Ti 1.5 eV too high. So a change in the barrier for electrons between insulators was no better than predicting none.", "caveats": ["By our own rule, a cell is partly crystallised if its cations' strongest Bragg peak is over half a perfect crystal's. Glassy ones have 0.15 to 0.4 of it, and some lie between.", "The hybrid's gaps of these glasses can miss those of real films by about 2 eV either way. Silica's is 9.9 eV against a measured 8.9 (Afanas'ev and Stesmans, 2000), and MgO's barriers on GaN are 2.3 eV for holes and 0.1 for electrons, against a measured 1.2 and 2.8 (Supardan and colleagues, 2019)."], "quench_ps": 13.8, "partly_crystallised": false, "strongest_bragg_peak_of_the_cations": 0.182, "barriers_ev": {"electrons": -0.846, "holes": 0.942}, "r2scan_gap_at_one_k_point_ev": 1.663, "largest_force_left_ev_angstrom": 0.11, "structure_from_learned_potential": {"lattice_angstrom": [[9.567, 5.524, 0.0], [-9.567, 5.524, 0.0], [0.0, 0.0, 47.256]], "sites_fractional": [["Ga", 0.9989, 0.495, 0.5933], ["Ga", 0.1684, 0.8334, 0.5922], ["Ga", 0.0078, 0.0007, 0.5937], ["Ga", 0.1642, 0.3301, 0.5931], ["Ga", 0.3353, 0.6649, 0.5936], ["Ga", 0.336, 0.171, 0.5943], ["Ga", 0.5031, 0.4994, 0.5949], ["Ga", 0.6689, 0.8302, 0.5949], ["Ga", 0.5018, 0.9991, 0.5948], ["Ga", 0.665, 0.3305, 0.5963], ["Ga", 0.8388, 0.6695, 0.5942], ["Ga", 0.833, 0.1618, 0.5915], ["N", 0.1659, 0.6632, 0.5799], ["N", 0.3361, 0.0027, 0.581], ["N", 0.1698, 0.1675, 0.5793], ["N", 0.3344, 0.4963, 0.5807], ["N", 0.5035, 0.832, 0.5804], ["N", 0.5032, 0.3344, 0.5801], ["N", 0.6695, 0.6664, 0.5806], ["N", 0.8365, 0.995, 0.5805], ["N", 0.6672, 0.1662, 0.5801], ["N", 0.8335, 0.4989, 0.5815], ["N", 0.0025, 0.833, 0.5792], ["N", 0.9984, 0.331, 0.5792], ["Ga", 0.1665, 0.666, 0.5388], ["Ga", 0.3342, 0.0011, 0.5394], ["Ga", 0.1673, 0.1667, 0.5387], ["Ga", 0.3339, 0.4993, 0.5393], ["Ga", 0.5009, 0.8334, 0.5393], ["Ga", 0.5007, 0.3337, 0.5393], ["Ga", 0.6668, 0.6667, 0.5394], ["Ga", 0.8337, 0.9984, 0.539], ["Ga", 0.6661, 0.167, 0.5392], ["Ga", 0.8327, 0.4995, 0.5397], ["Ga", 1.0, 0.8332, 0.5386], ["Ga", 0.0001, 0.3333, 0.5384], ["N", 0.0, 0.5, 0.5252], ["N", 0.1667, 0.8333, 0.5252], ["N", 0.0, 0.0, 0.5252], ["N", 0.1667, 0.3333, 0.5252], ["N", 0.3333, 0.6667, 0.5252], ["N", 0.3333, 0.1667, 0.5252], ["N", 0.5, 0.5, 0.5252], ["N", 0.6667, 0.8333, 0.5252], ["N", 0.5, 0.0, 0.5252], ["N", 0.6667, 0.3333, 0.5252], ["N", 0.8333, 0.6667, 0.5252], ["N", 0.8333, 0.1667, 0.5252], ["Ga", 0.0, 0.5, 0.4838], ["Ga", 0.1667, 0.8333, 0.4838], ["Ga", 0.0, 0.0, 0.4838], ["Ga", 0.1667, 0.3333, 0.4838], ["Ga", 0.3333, 0.6667, 0.4838], ["Ga", 0.3333, 0.1667, 0.4838], ["Ga", 0.5, 0.5, 0.4838], ["Ga", 0.6667, 0.8333, 0.4838], ["Ga", 0.5, 0.0, 0.4838], ["Ga", 0.6667, 0.3333, 0.4838], ["Ga", 0.8333, 0.6667, 0.4838], ["Ga", 0.8333, 0.1667, 0.4838], ["N", 0.1667, 0.6667, 0.4703], ["N", 0.3333, 1.0, 0.4703], ["N", 0.1667, 0.1667, 0.4703], ["N", 0.3333, 0.5, 0.4703], ["N", 0.5, 0.8333, 0.4703], ["N", 0.5, 0.3333, 0.4703], ["N", 0.6667, 0.6667, 0.4703], ["N", 0.8333, 1.0, 0.4703], ["N", 0.6667, 0.1667, 0.4703], ["N", 0.8333, 0.5, 0.4703], ["N", 0.0, 0.8333, 0.4703], ["N", 1.0, 0.3333, 0.4703], ["Ga", 0.1667, 0.6667, 0.4289], ["Ga", 0.3333, 1.0, 0.4289], ["Ga", 0.1667, 0.1667, 0.4289], ["Ga", 0.3333, 0.5, 0.4289], ["Ga", 0.5, 0.8333, 0.4289], ["Ga", 0.5, 0.3333, 0.4289], ["Ga", 0.6667, 0.6667, 0.4289], ["Ga", 0.8333, 1.0, 0.4289], ["Ga", 0.6667, 0.1667, 0.4289], ["Ga", 0.8333, 0.5, 0.4289], ["Ga", 0.0, 0.8333, 0.4289], ["Ga", 1.0, 0.3333, 0.4289], ["N", 0.0, 0.5, 0.4153], ["N", 0.1667, 0.8333, 0.4153], ["N", 0.0, 0.0, 0.4153], ["N", 0.1667, 0.3333, 0.4153], ["N", 0.3333, 0.6667, 0.4153], ["N", 0.3333, 0.1667, 0.4153], ["N", 0.5, 0.5, 0.4153], ["N", 0.6667, 0.8333, 0.4153], ["N", 0.5, 0.0, 0.4153], ["N", 0.6667, 0.3333, 0.4153], ["N", 0.8333, 0.6667, 0.4153], ["N", 0.8333, 0.1667, 0.4153], ["Ga", 0.0, 0.5, 0.3739], ["Ga", 0.1667, 0.8333, 0.3739], ["Ga", 0.0, 0.0, 0.3739], ["Ga", 0.1667, 0.3333, 0.3739], ["Ga", 0.3333, 0.6667, 0.3739], ["Ga", 0.3333, 0.1667, 0.3739], ["Ga", 0.5, 0.5, 0.3739], ["Ga", 0.6667, 0.8333, 0.3739], ["Ga", 0.5, 0.0, 0.3739], ["Ga", 0.6667, 0.3333, 0.3739], ["Ga", 0.8333, 0.6667, 0.3739], ["Ga", 0.8333, 0.1667, 0.3739], ["N", 0.1667, 0.6667, 0.3603], ["N", 0.3333, 1.0, 0.3603], ["N", 0.1667, 0.1667, 0.3603], ["N", 0.3333, 0.5, 0.3603], ["N", 0.5, 0.8333, 0.3603], ["N", 0.5, 0.3333, 0.3603], ["N", 0.6667, 0.6667, 0.3603], ["N", 0.8333, 1.0, 0.3603], ["N", 0.6667, 0.1667, 0.3603], ["N", 0.8333, 0.5, 0.3603], ["N", 0.0, 0.8333, 0.3603], ["N", 1.0, 0.3333, 0.3603], ["H", 0.3333, 1.0, 0.3388], ["H", 0.1667, 0.1667, 0.3388], ["H", 0.3333, 0.5, 0.3388], ["H", 0.5, 0.8333, 0.3388], ["H", 0.6667, 0.6667, 0.3388], ["H", 0.6667, 0.1667, 0.3388], ["H", 0.8333, 0.5, 0.3388], ["H", 0.0, 0.8333, 0.3388], ["H", 1.0, 0.3333, 0.3388], ["Ga", 1.0, 0.4969, 0.0009], ["Ga", 0.161, 0.8328, 0.9996], ["Ga", 0.999, 0.0016, 0.9984], ["Ga", 0.1689, 0.3322, 0.999], ["Ga", 0.3312, 0.6647, 0.0011], ["Ga", 0.3348, 0.1644, 0.9991], ["Ga", 0.5022, 0.501, 0.0003], ["Ga", 0.6662, 0.8315, 0.0011], ["Ga", 0.4978, 0.9976, 0.0015], ["Ga", 0.6636, 0.3292, 0.9986], ["Ga", 0.8324, 0.6651, 0.0013], ["Ga", 0.833, 0.1641, 0.9989], ["N", 0.1648, 0.6664, 0.0135], ["N", 0.3309, 0.9983, 0.0136], ["N", 0.1695, 0.1668, 0.0129], ["N", 0.3339, 0.4991, 0.0136], ["N", 0.4981, 0.831, 0.014], ["N", 0.5012, 0.3331, 0.0134], ["N", 0.6657, 0.665, 0.0143], ["N", 0.8311, 0.999, 0.0136], ["N", 0.6666, 0.165, 0.0134], ["N", 0.8314, 0.495, 0.0132], ["N", 0.9953, 0.8345, 0.0141], ["N", 0.0019, 0.3301, 0.0133], ["Ga", 0.1664, 0.6671, 0.0548], ["Ga", 0.3326, 0.0, 0.0548], ["Ga", 0.1672, 0.1666, 0.0542], ["Ga", 0.3333, 0.4994, 0.0548], ["Ga", 0.4999, 0.8331, 0.0552], ["Ga", 0.5004, 0.3331, 0.0545], ["Ga", 0.6665, 0.6663, 0.0552], ["Ga", 0.8337, 0.0003, 0.0546], ["Ga", 0.6674, 0.167, 0.0546], ["Ga", 0.8326, 0.4988, 0.0547], ["Ga", 0.9995, 0.8342, 0.0548], ["Ga", 0.0005, 0.3324, 0.0546], ["N", 0.0, 0.5, 0.0685], ["N", 0.1667, 0.8333, 0.0685], ["N", 0.0, 0.0, 0.0685], ["N", 0.1667, 0.3333, 0.0685], ["N", 0.3333, 0.6667, 0.0685], ["N", 0.3333, 0.1667, 0.0685], ["N", 0.5, 0.5, 0.0685], ["N", 0.6667, 0.8333, 0.0685], ["N", 0.5, 0.0, 0.0685], ["N", 0.6667, 0.3333, 0.0685], ["N", 0.8333, 0.6667, 0.0685], ["N", 0.8333, 0.1667, 0.0685], ["Ga", 0.0, 0.5, 0.1099], ["Ga", 0.1667, 0.8333, 0.1099], ["Ga", 0.0, 0.0, 0.1099], ["Ga", 0.1667, 0.3333, 0.1099], ["Ga", 0.3333, 0.6667, 0.1099], ["Ga", 0.3333, 0.1667, 0.1099], ["Ga", 0.5, 0.5, 0.1099], ["Ga", 0.6667, 0.8333, 0.1099], ["Ga", 0.5, 0.0, 0.1099], ["Ga", 0.6667, 0.3333, 0.1099], ["Ga", 0.8333, 0.6667, 0.1099], ["Ga", 0.8333, 0.1667, 0.1099], ["N", 0.1667, 0.6667, 0.1235], ["N", 0.3333, 1.0, 0.1235], ["N", 0.1667, 0.1667, 0.1235], ["N", 0.3333, 0.5, 0.1235], ["N", 0.5, 0.8333, 0.1235], ["N", 0.5, 0.3333, 0.1235], ["N", 0.6667, 0.6667, 0.1235], ["N", 0.8333, 1.0, 0.1235], ["N", 0.6667, 0.1667, 0.1235], ["N", 0.8333, 0.5, 0.1235], ["N", 0.0, 0.8333, 0.1235], ["N", 1.0, 0.3333, 0.1235], ["Ga", 0.1667, 0.6667, 0.1649], ["Ga", 0.3333, 1.0, 0.1649], ["Ga", 0.1667, 0.1667, 0.1649], ["Ga", 0.3333, 0.5, 0.1649], ["Ga", 0.5, 0.8333, 0.1649], ["Ga", 0.5, 0.3333, 0.1649], ["Ga", 0.6667, 0.6667, 0.1649], ["Ga", 0.8333, 1.0, 0.1649], ["Ga", 0.6667, 0.1667, 0.1649], ["Ga", 0.8333, 0.5, 0.1649], ["Ga", 0.0, 0.8333, 0.1649], ["Ga", 1.0, 0.3333, 0.1649], ["N", 0.0, 0.5, 0.1784], ["N", 0.1667, 0.8333, 0.1784], ["N", 0.0, 0.0, 0.1784], ["N", 0.1667, 0.3333, 0.1784], ["N", 0.3333, 0.6667, 0.1784], ["N", 0.3333, 0.1667, 0.1784], ["N", 0.5, 0.5, 0.1784], ["N", 0.6667, 0.8333, 0.1784], ["N", 0.5, 0.0, 0.1784], ["N", 0.6667, 0.3333, 0.1784], ["N", 0.8333, 0.6667, 0.1784], ["N", 0.8333, 0.1667, 0.1784], ["Ga", 0.0, 0.5, 0.2198], ["Ga", 0.1667, 0.8333, 0.2198], ["Ga", 0.0, 0.0, 0.2198], ["Ga", 0.1667, 0.3333, 0.2198], ["Ga", 0.3333, 0.6667, 0.2198], ["Ga", 0.3333, 0.1667, 0.2198], ["Ga", 0.5, 0.5, 0.2198], ["Ga", 0.6667, 0.8333, 0.2198], ["Ga", 0.5, 0.0, 0.2198], ["Ga", 0.6667, 0.3333, 0.2198], ["Ga", 0.8333, 0.6667, 0.2198], ["Ga", 0.8333, 0.1667, 0.2198], ["N", 0.1667, 0.6667, 0.2334], ["N", 0.3333, 1.0, 0.2334], ["N", 0.1667, 0.1667, 0.2334], ["N", 0.3333, 0.5, 0.2334], ["N", 0.5, 0.8333, 0.2334], ["N", 0.5, 0.3333, 0.2334], ["N", 0.6667, 0.6667, 0.2334], ["N", 0.8333, 1.0, 0.2334], ["N", 0.6667, 0.1667, 0.2334], ["N", 0.8333, 0.5, 0.2334], ["N", 0.0, 0.8333, 0.2334], ["N", 1.0, 0.3333, 0.2334], ["H", 0.3333, 1.0, 0.255], ["H", 0.1667, 0.1667, 0.255], ["H", 0.3333, 0.5, 0.255], ["H", 0.5, 0.8333, 0.255], ["H", 0.6667, 0.6667, 0.255], ["H", 0.6667, 0.1667, 0.255], ["H", 0.8333, 0.5, 0.255], ["H", 0.0, 0.8333, 0.255], ["H", 1.0, 0.3333, 0.255], ["O", 0.8672, 0.0304, 0.7333], ["O", 0.4977, 0.7623, 0.7448], ["O", 0.3213, 0.3605, 0.8585], ["O", 0.155, 0.8107, 0.6309], ["O", 0.5905, 0.2591, 0.7971], ["O", 0.0578, 0.0948, 0.7873], ["Sn", 0.4899, 0.8131, 0.9397], ["O", 0.0852, 0.0955, 0.9045], ["O", 0.9999, 0.0362, 0.9612], ["Sn", 0.9637, 0.9292, 0.7204], ["Sn", 0.9367, 0.9062, 0.8841], ["O", 0.2516, 0.0313, 0.7966], ["Sn", 0.5601, 0.372, 0.7678], ["O", 0.6769, 0.8308, 0.6357], ["O", 0.1615, 0.0652, 0.7371], ["O", 0.6403, 0.5093, 0.6824], ["Sn", 0.4941, 0.1228, 0.9335], ["O", 0.6261, 0.5346, 0.8999], ["O", 0.5333, 0.513, 0.6335], ["O", 0.1371, 0.8515, 0.9628], ["Sn", 0.1839, 0.7667, 0.7124], ["O", 0.8195, 0.0186, 0.9007], ["O", 0.8819, 0.7905, 0.8042], ["Sn", 0.438, 0.5314, 0.8871], ["O", 0.908, 0.2708, 0.7835], ["O", 0.0325, 0.7822, 0.7333], ["O", 0.9981, 0.3293, 0.9181], ["O", 0.5797, 0.8759, 0.6883], ["O", 0.5032, 0.4951, 0.9603], ["Sn", 0.5534, 0.936, 0.7257], ["O", 0.0345, 0.5912, 0.8689], ["O", 0.3731, 0.1489, 0.8465], ["O", 0.0019, 0.4859, 0.9617], ["O", 0.0635, 0.0085, 0.631], ["O", 0.8069, 0.7609, 0.7444], ["Sn", 0.6533, 0.032, 0.8816], ["O", 0.2476, 0.6387, 0.6896], ["O", 0.4953, 0.9374, 0.9099], ["O", 0.6842, 0.1847, 0.9128], ["O", 0.3454, 0.2168, 0.6326], ["O", 0.71, 0.9165, 0.7876], ["Sn", 0.1764, 0.1912, 0.6574], ["O", 0.2033, 0.3536, 0.9592], ["Sn", 0.4109, 0.4672, 0.8221], ["Sn", 0.0316, 0.853, 0.6594], ["O", 0.1117, 0.2892, 0.6306], ["O", 0.9369, 0.404, 0.696], ["O", 0.0711, 0.8276, 0.8956], ["Sn", 0.6153, 0.6924, 0.7597], ["O", 0.2252, 0.9384, 0.6865], ["Sn", 0.5212, 0.3376, 0.6596], ["O", 0.1361, 0.8168, 0.8281], ["Sn", 0.3525, 0.958, 0.8335], ["O", 0.1232, 0.5917, 0.7382], ["Sn", 0.9605, 0.1337, 0.9316], ["Sn", 0.3385, 0.1081, 0.7121], ["O", 0.6965, 0.3452, 0.8725], ["Sn", 0.2673, 0.1777, 0.8808], ["Sn", 0.5882, 0.2812, 0.8378], ["Sn", 0.6716, 0.6536, 0.9362], ["O", 0.3388, 0.2584, 0.6853], ["O", 0.6558, 0.2982, 0.959], ["Sn", 0.0627, 0.9467, 0.8141], ["O", 0.0541, 0.0324, 0.6833], ["Al", 0.2452, 0.1524, 0.7718], ["O", 0.3489, 0.3426, 0.9106], ["Sn", 0.1707, 0.6566, 0.6508], ["O", 0.8388, 0.1781, 0.9598], ["Sn", 0.1667, 0.5115, 0.9345], ["Sn", 0.8789, 0.0877, 0.7731], ["Sn", 0.8771, 0.6247, 0.7558], ["Sn", 0.0006, 0.7317, 0.9347], ["Sn", 0.8327, 0.3421, 0.9362], ["O", 0.3677, 0.9306, 0.7275], ["O", 0.1474, 0.3682, 0.7468], ["O", 0.0049, 0.4769, 0.6339], ["O", 0.8173, 0.6455, 0.9626], ["O", 0.5493, 0.7086, 0.9136], ["O", 0.8579, 0.7059, 0.6328], ["O", 0.8599, 0.7997, 0.9208], ["O", 0.3687, 0.1006, 0.903], ["O", 0.359, 0.329, 0.7909], ["O", 0.5229, 0.5013, 0.7451], ["Al", 0.1704, 0.7433, 0.8861], ["O", 0.7481, 0.4235, 0.7407], ["O", 0.9907, 0.5813, 0.7835], ["O", 0.5019, 0.9871, 0.6329], ["O", 0.0441, 0.6859, 0.6779], ["O", 0.594, 0.4796, 0.834], ["O", 0.5726, 0.0872, 0.8482], ["O", 0.6445, 0.8059, 0.9623], ["O", 0.1549, 0.6822, 0.9218], ["O", 0.6882, 0.9159, 0.8537], ["O", 0.1633, 0.5234, 0.812], ["O", 0.1046, 0.3113, 0.6817], ["Sn", 0.5649, 0.8248, 0.8211], ["O", 0.765, 0.1648, 0.6793], ["Sn", 0.1351, 0.454, 0.7111], ["O", 0.8253, 0.7237, 0.86], ["Sn", 0.6526, 0.9913, 0.6544], ["O", 0.4841, 0.9781, 0.9624], ["O", 0.8463, 0.5317, 0.832], ["O", 0.6568, 0.3204, 0.6345], ["O", 0.4566, 0.6304, 0.849], ["O", 0.3281, 0.6602, 0.9614], ["Sn", 0.7361, 0.2812, 0.711], ["Al", 0.7656, 0.6283, 0.8208], ["Al", 0.3529, 0.3379, 0.9468], ["O", 0.3218, 0.6513, 0.6316], ["O", 0.4061, 0.2011, 0.7499], ["O", 0.5447, 0.2161, 0.6938], ["O", 0.717, 0.5614, 0.7841], ["O", 0.2825, 0.5549, 0.9012], ["O", 0.3184, 0.8342, 0.8662], ["O", 0.3671, 0.1942, 0.9602], ["Sn", 0.0747, 0.4555, 0.7742], ["O", 0.8658, 0.5283, 0.9176], ["O", 0.8262, 0.138, 0.6304], ["Sn", 0.6933, 0.6713, 0.6576], ["O", 0.5332, 0.6519, 0.7991], ["Sn", 0.0526, 0.61, 0.8265], ["Sn", 0.8153, 0.5469, 0.8768], ["Sn", 0.9446, 0.2984, 0.6573], ["O", 0.8545, 0.7962, 0.6847], ["O", 0.6772, 0.127, 0.7391], ["O", 0.0757, 0.0261, 0.8532], ["O", 0.4208, 0.8636, 0.8078]]}, "structure_after_r2scan": {"lattice_angstrom": [[9.567, 5.524, 0.0], [-9.567, 5.524, 0.0], [0.0, 0.0, 47.256]], "sites_fractional": [["Ga", 0.9976, 0.4958, 0.5931], ["Ga", 0.167, 0.8338, 0.5923], ["Ga", 0.0062, 0.0008, 0.5935], ["Ga", 0.1628, 0.3304, 0.5932], ["Ga", 0.3336, 0.6655, 0.5939], ["Ga", 0.3343, 0.1717, 0.5943], ["Ga", 0.5015, 0.4999, 0.5945], ["Ga", 0.6671, 0.8309, 0.595], ["Ga", 0.4997, 0.9996, 0.5945], ["Ga", 0.6632, 0.331, 0.5962], ["Ga", 0.8369, 0.6701, 0.5941], ["Ga", 0.832, 0.1625, 0.5917], ["N", 0.1647, 0.6639, 0.58], ["N", 0.3342, 0.0031, 0.581], ["N", 0.1681, 0.1678, 0.5793], ["N", 0.3329, 0.4973, 0.5809], ["N", 0.5019, 0.8323, 0.5806], ["N", 0.5016, 0.3348, 0.5802], ["N", 0.6681, 0.6672, 0.5807], ["N", 0.8351, 0.9957, 0.5807], ["N", 0.6664, 0.167, 0.5803], ["N", 0.8322, 0.4996, 0.5817], ["N", 0.0012, 0.8335, 0.5793], ["N", 0.9971, 0.3316, 0.5794], ["Ga", 0.1665, 0.6661, 0.5388], ["Ga", 0.334, 0.0012, 0.5393], ["Ga", 0.1673, 0.1669, 0.5386], ["Ga", 0.3336, 0.4996, 0.5393], ["Ga", 0.5006, 0.8334, 0.5393], ["Ga", 0.5005, 0.3337, 0.5392], ["Ga", 0.6668, 0.667, 0.5393], ["Ga", 0.8334, 0.9986, 0.539], ["Ga", 0.6661, 0.1672, 0.5392], ["Ga", 0.8325, 0.4996, 0.5396], ["Ga", 0.9999, 0.8333, 0.5385], ["Ga", 0.9999, 0.3333, 0.5383], ["N", 0.0, 0.5, 0.5252], ["N", 0.1667, 0.8333, 0.5252], ["N", 0.0, 0.0, 0.5252], ["N", 0.1667, 0.3333, 0.5252], ["N", 0.3333, 0.6667, 0.5252], ["N", 0.3333, 0.1667, 0.5252], ["N", 0.5, 0.5, 0.5252], ["N", 0.6667, 0.8333, 0.5252], ["N", 0.5, 0.0, 0.5252], ["N", 0.6667, 0.3333, 0.5252], ["N", 0.8333, 0.6667, 0.5252], ["N", 0.8333, 0.1667, 0.5252], ["Ga", 0.0, 0.5, 0.4838], ["Ga", 0.1667, 0.8333, 0.4838], ["Ga", 0.0, 0.0, 0.4838], ["Ga", 0.1667, 0.3333, 0.4838], ["Ga", 0.3333, 0.6667, 0.4838], ["Ga", 0.3333, 0.1667, 0.4838], ["Ga", 0.5, 0.5, 0.4838], ["Ga", 0.6667, 0.8333, 0.4838], ["Ga", 0.5, 0.0, 0.4838], ["Ga", 0.6667, 0.3333, 0.4838], ["Ga", 0.8333, 0.6667, 0.4838], ["Ga", 0.8333, 0.1667, 0.4838], ["N", 0.1667, 0.6667, 0.4703], ["N", 0.3333, 1.0, 0.4703], ["N", 0.1667, 0.1667, 0.4703], ["N", 0.3333, 0.5, 0.4703], ["N", 0.5, 0.8333, 0.4703], ["N", 0.5, 0.3333, 0.4703], ["N", 0.6667, 0.6667, 0.4703], ["N", 0.8333, 1.0, 0.4703], ["N", 0.6667, 0.1667, 0.4703], ["N", 0.8333, 0.5, 0.4703], ["N", 0.0, 0.8333, 0.4703], ["N", 1.0, 0.3333, 0.4703], ["Ga", 0.1667, 0.6667, 0.4289], ["Ga", 0.3333, 1.0, 0.4289], ["Ga", 0.1667, 0.1667, 0.4289], ["Ga", 0.3333, 0.5, 0.4289], ["Ga", 0.5, 0.8333, 0.4289], ["Ga", 0.5, 0.3333, 0.4289], ["Ga", 0.6667, 0.6667, 0.4289], ["Ga", 0.8333, 1.0, 0.4289], ["Ga", 0.6667, 0.1667, 0.4289], ["Ga", 0.8333, 0.5, 0.4289], ["Ga", 0.0, 0.8333, 0.4289], ["Ga", 1.0, 0.3333, 0.4289], ["N", 0.0, 0.5, 0.4153], ["N", 0.1667, 0.8333, 0.4153], ["N", 0.0, 0.0, 0.4153], ["N", 0.1667, 0.3333, 0.4153], ["N", 0.3333, 0.6667, 0.4153], ["N", 0.3333, 0.1667, 0.4153], ["N", 0.5, 0.5, 0.4153], ["N", 0.6667, 0.8333, 0.4153], ["N", 0.5, 0.0, 0.4153], ["N", 0.6667, 0.3333, 0.4153], ["N", 0.8333, 0.6667, 0.4153], ["N", 0.8333, 0.1667, 0.4153], ["Ga", 0.0, 0.5, 0.3739], ["Ga", 0.1667, 0.8333, 0.3739], ["Ga", 0.0, 0.0, 0.3739], ["Ga", 0.1667, 0.3333, 0.3739], ["Ga", 0.3333, 0.6667, 0.3739], ["Ga", 0.3333, 0.1667, 0.3739], ["Ga", 0.5, 0.5, 0.3739], ["Ga", 0.6667, 0.8333, 0.3739], ["Ga", 0.5, 0.0, 0.3739], ["Ga", 0.6667, 0.3333, 0.3739], ["Ga", 0.8333, 0.6667, 0.3739], ["Ga", 0.8333, 0.1667, 0.3739], ["N", 0.1667, 0.6667, 0.3603], ["N", 0.3333, 1.0, 0.3603], ["N", 0.1667, 0.1667, 0.3603], ["N", 0.3333, 0.5, 0.3603], ["N", 0.5, 0.8333, 0.3603], ["N", 0.5, 0.3333, 0.3603], ["N", 0.6667, 0.6667, 0.3603], ["N", 0.8333, 1.0, 0.3603], ["N", 0.6667, 0.1667, 0.3603], ["N", 0.8333, 0.5, 0.3603], ["N", 0.0, 0.8333, 0.3603], ["N", 1.0, 0.3333, 0.3603], ["H", 0.3333, 1.0, 0.3388], ["H", 0.1667, 0.1667, 0.3388], ["H", 0.3333, 0.5, 0.3388], ["H", 0.5, 0.8333, 0.3388], ["H", 0.6667, 0.6667, 0.3388], ["H", 0.6667, 0.1667, 0.3388], ["H", 0.8333, 0.5, 0.3388], ["H", 0.0, 0.8333, 0.3388], ["H", 1.0, 0.3333, 0.3388], ["Ga", 0.0004, 0.4994, 0.0009], ["Ga", 0.1611, 0.8353, 0.9995], ["Ga", 0.9995, 0.0042, 0.9978], ["Ga", 0.1691, 0.3344, 0.9988], ["Ga", 0.3313, 0.6666, 0.001], ["Ga", 0.3352, 0.1669, 0.9992], ["Ga", 0.5031, 0.5032, 0.0005], ["Ga", 0.6671, 0.8342, 0.0012], ["Ga", 0.4982, 0.0001, 0.0017], ["Ga", 0.664, 0.3312, 0.9989], ["Ga", 0.8331, 0.6678, 0.0012], ["Ga", 0.8336, 0.1665, 0.9988], ["N", 0.1653, 0.6688, 0.0134], ["N", 0.3312, 0.0005, 0.0134], ["N", 0.1694, 0.1688, 0.0126], ["N", 0.3343, 0.5011, 0.0134], ["N", 0.4984, 0.833, 0.0138], ["N", 0.5018, 0.3351, 0.0134], ["N", 0.6665, 0.6675, 0.0142], ["N", 0.8322, 0.0016, 0.0133], ["N", 0.6673, 0.1671, 0.0133], ["N", 0.8318, 0.4976, 0.013], ["N", 0.996, 0.8371, 0.0139], ["N", 0.0025, 0.3325, 0.0131], ["Ga", 0.1664, 0.6674, 0.0549], ["Ga", 0.3325, 0.0003, 0.0548], ["Ga", 0.167, 0.1668, 0.0542], ["Ga", 0.3332, 0.4996, 0.0548], ["Ga", 0.4999, 0.8333, 0.0552], ["Ga", 0.5004, 0.3333, 0.0547], ["Ga", 0.6666, 0.6666, 0.0553], ["Ga", 0.8339, 0.0007, 0.0546], ["Ga", 0.6675, 0.1672, 0.0547], ["Ga", 0.8327, 0.4992, 0.0547], ["Ga", 0.9995, 0.8346, 0.0548], ["Ga", 0.0006, 0.3327, 0.0546], ["N", 0.0, 0.5, 0.0685], ["N", 0.1667, 0.8333, 0.0685], ["N", 0.0, 0.0, 0.0685], ["N", 0.1667, 0.3333, 0.0685], ["N", 0.3333, 0.6667, 0.0685], ["N", 0.3333, 0.1667, 0.0685], ["N", 0.5, 0.5, 0.0685], ["N", 0.6667, 0.8333, 0.0685], ["N", 0.5, 0.0, 0.0685], ["N", 0.6667, 0.3333, 0.0685], ["N", 0.8333, 0.6667, 0.0685], ["N", 0.8333, 0.1667, 0.0685], ["Ga", 0.0, 0.5, 0.1099], ["Ga", 0.1667, 0.8333, 0.1099], ["Ga", 0.0, 0.0, 0.1099], ["Ga", 0.1667, 0.3333, 0.1099], ["Ga", 0.3333, 0.6667, 0.1099], ["Ga", 0.3333, 0.1667, 0.1099], ["Ga", 0.5, 0.5, 0.1099], ["Ga", 0.6667, 0.8333, 0.1099], ["Ga", 0.5, 0.0, 0.1099], ["Ga", 0.6667, 0.3333, 0.1099], ["Ga", 0.8333, 0.6667, 0.1099], ["Ga", 0.8333, 0.1667, 0.1099], ["N", 0.1667, 0.6667, 0.1235], ["N", 0.3333, 1.0, 0.1235], ["N", 0.1667, 0.1667, 0.1235], ["N", 0.3333, 0.5, 0.1235], ["N", 0.5, 0.8333, 0.1235], ["N", 0.5, 0.3333, 0.1235], ["N", 0.6667, 0.6667, 0.1235], ["N", 0.8333, 1.0, 0.1235], ["N", 0.6667, 0.1667, 0.1235], ["N", 0.8333, 0.5, 0.1235], ["N", 0.0, 0.8333, 0.1235], ["N", 1.0, 0.3333, 0.1235], ["Ga", 0.1667, 0.6667, 0.1649], ["Ga", 0.3333, 1.0, 0.1649], ["Ga", 0.1667, 0.1667, 0.1649], ["Ga", 0.3333, 0.5, 0.1649], ["Ga", 0.5, 0.8333, 0.1649], ["Ga", 0.5, 0.3333, 0.1649], ["Ga", 0.6667, 0.6667, 0.1649], ["Ga", 0.8333, 1.0, 0.1649], ["Ga", 0.6667, 0.1667, 0.1649], ["Ga", 0.8333, 0.5, 0.1649], ["Ga", 0.0, 0.8333, 0.1649], ["Ga", 1.0, 0.3333, 0.1649], ["N", 0.0, 0.5, 0.1784], ["N", 0.1667, 0.8333, 0.1784], ["N", 0.0, 0.0, 0.1784], ["N", 0.1667, 0.3333, 0.1784], ["N", 0.3333, 0.6667, 0.1784], ["N", 0.3333, 0.1667, 0.1784], ["N", 0.5, 0.5, 0.1784], ["N", 0.6667, 0.8333, 0.1784], ["N", 0.5, 0.0, 0.1784], ["N", 0.6667, 0.3333, 0.1784], ["N", 0.8333, 0.6667, 0.1784], ["N", 0.8333, 0.1667, 0.1784], ["Ga", 0.0, 0.5, 0.2198], ["Ga", 0.1667, 0.8333, 0.2198], ["Ga", 0.0, 0.0, 0.2198], ["Ga", 0.1667, 0.3333, 0.2198], ["Ga", 0.3333, 0.6667, 0.2198], ["Ga", 0.3333, 0.1667, 0.2198], ["Ga", 0.5, 0.5, 0.2198], ["Ga", 0.6667, 0.8333, 0.2198], ["Ga", 0.5, 0.0, 0.2198], ["Ga", 0.6667, 0.3333, 0.2198], ["Ga", 0.8333, 0.6667, 0.2198], ["Ga", 0.8333, 0.1667, 0.2198], ["N", 0.1667, 0.6667, 0.2334], ["N", 0.3333, 1.0, 0.2334], ["N", 0.1667, 0.1667, 0.2334], ["N", 0.3333, 0.5, 0.2334], ["N", 0.5, 0.8333, 0.2334], ["N", 0.5, 0.3333, 0.2334], ["N", 0.6667, 0.6667, 0.2334], ["N", 0.8333, 1.0, 0.2334], ["N", 0.6667, 0.1667, 0.2334], ["N", 0.8333, 0.5, 0.2334], ["N", 0.0, 0.8333, 0.2334], ["N", 1.0, 0.3333, 0.2334], ["H", 0.3333, 1.0, 0.255], ["H", 0.1667, 0.1667, 0.255], ["H", 0.3333, 0.5, 0.255], ["H", 0.5, 0.8333, 0.255], ["H", 0.6667, 0.6667, 0.255], ["H", 0.6667, 0.1667, 0.255], ["H", 0.8333, 0.5, 0.255], ["H", 0.0, 0.8333, 0.255], ["H", 1.0, 0.3333, 0.255], ["O", 0.857, 0.032, 0.7344], ["O", 0.4958, 0.7806, 0.7461], ["O", 0.3134, 0.3625, 0.8589], ["O", 0.1494, 0.8113, 0.6311], ["O", 0.5808, 0.2683, 0.7968], ["O", 0.049, 0.0872, 0.7877], ["Sn", 0.4901, 0.8202, 0.9401], ["O", 0.0875, 0.1047, 0.9031], ["O", 0.9978, 0.0376, 0.9604], ["Sn", 0.953, 0.9314, 0.7202], ["Sn", 0.9352, 0.9124, 0.8833], ["O", 0.2509, 0.0344, 0.7969], ["Sn", 0.5476, 0.3781, 0.7669], ["O", 0.6716, 0.8324, 0.6361], ["O", 0.1515, 0.0656, 0.7375], ["O", 0.6356, 0.5084, 0.6822], ["Sn", 0.4958, 0.1301, 0.9337], ["O", 0.6294, 0.5483, 0.8995], ["O", 0.529, 0.5143, 0.6334], ["O", 0.1381, 0.8544, 0.9625], ["Sn", 0.1715, 0.7665, 0.7133], ["O", 0.8221, 0.0271, 0.9001], ["O", 0.8936, 0.7717, 0.8004], ["Sn", 0.4362, 0.5368, 0.8871], ["O", 0.8959, 0.2606, 0.7862], ["O", 0.0211, 0.7829, 0.7344], ["O", 0.9982, 0.3354, 0.9177], ["O", 0.5721, 0.8819, 0.6884], ["O", 0.5053, 0.5002, 0.9604], ["Sn", 0.546, 0.9471, 0.7251], ["O", 0.0258, 0.5985, 0.8686], ["O", 0.3717, 0.1541, 0.847], ["O", 0.0026, 0.4914, 0.9615], ["O", 0.0585, 0.0092, 0.6313], ["O", 0.7922, 0.7642, 0.7442], ["Sn", 0.6522, 0.0378, 0.8814], ["O", 0.2398, 0.6409, 0.6904], ["O", 0.4953, 0.9408, 0.9095], ["O", 0.6847, 0.1903, 0.9126], ["O", 0.3392, 0.2171, 0.6327], ["O", 0.7105, 0.9026, 0.7908], ["Sn", 0.1676, 0.192, 0.6573], ["O", 0.2031, 0.3564, 0.9587], ["Sn", 0.3989, 0.467, 0.8221], ["Sn", 0.0246, 0.8537, 0.6594], ["O", 0.1093, 0.293, 0.6306], ["O", 0.9272, 0.4101, 0.697], ["O", 0.0707, 0.8356, 0.8952], ["Sn", 0.6011, 0.6963, 0.7604], ["O", 0.2096, 0.9399, 0.6868], ["Sn", 0.5133, 0.3389, 0.659], ["O", 0.1352, 0.8143, 0.8268], ["Sn", 0.3509, 0.9648, 0.8328], ["O", 0.1212, 0.5952, 0.7397], ["Sn", 0.964, 0.1416, 0.9312], ["Sn", 0.327, 0.1109, 0.7118], ["O", 0.6791, 0.3497, 0.874], ["Sn", 0.2724, 0.1852, 0.8815], ["Sn", 0.5885, 0.2897, 0.8375], ["Sn", 0.6713, 0.6619, 0.9365], ["O", 0.3289, 0.2617, 0.6851], ["O", 0.6574, 0.3038, 0.9591], ["Sn", 0.06, 0.9416, 0.8135], ["O", 0.0402, 0.0376, 0.6834], ["Al", 0.2375, 0.1522, 0.772], ["O", 0.3589, 0.3501, 0.9107], ["Sn", 0.1667, 0.6593, 0.6513], ["O", 0.8409, 0.1834, 0.9596], ["Sn", 0.1665, 0.5179, 0.9342], ["Sn", 0.8698, 0.0805, 0.7746], ["Sn", 0.8657, 0.6378, 0.7591], ["Sn", 0.0009, 0.738, 0.9343], ["Sn", 0.8335, 0.3471, 0.9363], ["O", 0.3571, 0.9348, 0.7267], ["O", 0.122, 0.3581, 0.7469], ["O", 0.0014, 0.4795, 0.6342], ["O", 0.8196, 0.656, 0.9623], ["O", 0.5413, 0.7088, 0.9144], ["O", 0.8523, 0.7083, 0.6329], ["O", 0.8572, 0.8033, 0.9194], ["O", 0.3662, 0.1009, 0.9037], ["O", 0.3456, 0.3293, 0.7907], ["O", 0.5071, 0.507, 0.7445], ["Al", 0.1677, 0.7493, 0.8853], ["O", 0.7365, 0.4338, 0.7415], ["O", 0.9677, 0.5681, 0.784], ["O", 0.4978, 0.991, 0.6328], ["O", 0.0372, 0.687, 0.6783], ["O", 0.5837, 0.4852, 0.8345], ["O", 0.5777, 0.0975, 0.8478], ["O", 0.6462, 0.8132, 0.9622], ["O", 0.1541, 0.6875, 0.9209], ["O", 0.6776, 0.9123, 0.8546], ["O", 0.147, 0.5181, 0.812], ["O", 0.0949, 0.317, 0.6818], ["Sn", 0.5519, 0.8195, 0.8224], ["O", 0.7539, 0.1721, 0.6793], ["Sn", 0.1237, 0.4557, 0.7118], ["O", 0.8242, 0.7288, 0.8577], ["Sn", 0.6479, 0.9952, 0.6543], ["O", 0.4862, 0.9846, 0.9623], ["O", 0.8291, 0.5211, 0.8324], ["O", 0.6525, 0.3235, 0.6347], ["O", 0.4501, 0.6333, 0.8494], ["O", 0.3276, 0.6645, 0.9611], ["Sn", 0.7254, 0.2927, 0.7111], ["Al", 0.7586, 0.628, 0.8214], ["Al", 0.355, 0.3438, 0.947], ["O", 0.3183, 0.6553, 0.6321], ["O", 0.3964, 0.2044, 0.7495], ["O", 0.5327, 0.2176, 0.6936], ["O", 0.6935, 0.5672, 0.7851], ["O", 0.2745, 0.5511, 0.9002], ["O", 0.3173, 0.8414, 0.8657], ["O", 0.3681, 0.1991, 0.9602], ["Sn", 0.055, 0.4477, 0.7746], ["O", 0.8644, 0.5327, 0.9177], ["O", 0.8238, 0.1406, 0.6309], ["Sn", 0.6876, 0.6715, 0.6576], ["O", 0.4948, 0.646, 0.7977], ["Sn", 0.038, 0.6062, 0.8263], ["Sn", 0.8051, 0.5508, 0.8776], ["Sn", 0.935, 0.3027, 0.6579], ["O", 0.848, 0.7967, 0.6849], ["O", 0.6682, 0.1375, 0.7387], ["O", 0.0653, 0.0233, 0.8515], ["O", 0.4238, 0.8759, 0.8073]]}, "definitions": "The barrier for holes is the channel's valence edge less the insulator's, and that for electrons is the insulator's conduction edge less the channel's. By our own rule, the glass's valence edge passes over one filled level for every 20 anions, which in oxides usually puts it 0.2 to 0.7 eV under the highest, and with nitrogen can put it further. Its conduction edge passes over up to as many empty levels that are spread over fewer than ten atoms.", "run_times": ["r²SCAN and HSE06 on the channel's crystal (4 atoms): 11 s on 16 vCPUs (Intel Xeon).", "melt, quench and vibrations of the glass with PET-MAD, 6 runs (112 atoms): 1,582 to 2,910 s each on 4 vCPUs (AMD EPYC, Intel Xeon).", "r²SCAN relaxation of the glass in the DFT code, 6 runs (112 atoms): 161 to 542 s each on 16 vCPUs (AMD EPYC).", "levels of the glass in the DFT code, once with HSE06 and twice with dielectric-dependent PBE0, 6 runs (112 atoms): 300 to 754 s each on 16 vCPUs (AMD EPYC, Intel Xeon).", "melt and quench of the insulator on the channel with PET-MAD, 10 runs (295 atoms): 721 to 1,666 s each on 16 vCPUs (AMD EPYC, Intel Xeon).", "r²SCAN relaxation of the stack in the DFT code, 10 runs (385 atoms): 382 to 827 s each on 16 vCPUs (AMD EPYC, Intel Xeon)."]}